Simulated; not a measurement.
{"formula": "Sr4HgSn2", "space_group": "R-3m", "property": "refractive index and optical absorption", "method": {"name": "r²SCAN with spin–orbit coupling, by independent particles, with the shift that would give HSE06's gap without the coupling, and without excitons, local fields or phonons", "program": "dft", "known_error": "In our tests it missed 15 measured gaps of compounds of Tl, Pb or Bi by 0.4 eV on average, mostly too low, and eight refractive indices were 4% too high."}, "notes": ["Each transition is smeared by 0.1 eV, which limits how well an onset is placed."], "caution": "The crystal's structure or ground state is in some doubt; see the notes after the results.", "structure": {"cell": {"a": 5.681, "c": 27.804}, "sites": [["Sr", "6c", 0, 0, 0.1242], ["Sr", "6c", 0, 0, 0.3744], ["Hg", "3a", 0, 0, 0], ["Sn", "6c", 0, 0, 0.2486]], "relaxed_in": "r²SCAN", "starting_structure": "a calculated one from the Alexandria database"}, "values": {"refractive_index_at_long_wavelengths": 4.32, "electronic_permittivity": 18.7, "refractive_index_at_589_nm": 3.24, "refractive_index_at_589_nm_by_polarisation": {"across c": 3.22, "along c": 3.29}, "birefringence_at_long_wavelengths": 0.11, "birefringence_at_589_nm": 0.066, "abbe_number": null, "onset_of_direct_absorption_at_1_per_μm_eV": 0.8, "onset_above_band_gap_eV": 0.52, "onset_of_direct_absorption_at_10_per_μm_eV": 1.02, "direct_absorption_at_589_nm_per_μm": 67, "efficiency_of_an_ideal_solar_cell_0.5_μm_thick_by_direct_absorption_percent": 3.4}, "ground_state": {"method": "r²SCAN", "program": "dft", "energy_above_hull_meV_per_atom": 6, "magnetic_order": "none"}, "notes_on_the_results": {"notes": ["Every transition is moved up by 0.12 eV, which without the coupling would make the least direct gap 0.99 eV, as in HSE06. The coupling narrows r²SCAN's least direct gap by 0.29 eV, to 0.57 eV, which the shift makes 0.70 eV. It narrows r²SCAN's band gap by 0.05 eV, and the same change turns the 0.34 eV in HSE06 into 0.28 eV.", "The polarisations' onsets lie close together: their spread, from where one reaches 1 per μm to where all do, is 0.07 eV.", "Up to 8 eV, the mean ε₂, smoothed by 0.1 eV, has peaks of 23 at 1.3 eV and 27 at 1.9 eV.", "Light of 589 nm lies above the direct gap, so the index there is the real part of a complex one, which we haven't tested and which can change fast with the wavelength. The mean index doesn't rise from 656 nm to 486, where it is 4.23 and 2.39, so it has no Abbe number.", "Sunlight (AM1.5G) offers 69.0 mA/cm² above the band gap of 0.28 eV, of which a film 500 nm thick on a mirror, with no reflection at its front, absorbs 56.6 by direct transitions. With only the radiative loss of a perfect absorber with that gap, a film's efficiency would be 3.4%.", "Without the coupling, by the same functional and shift, absorption would reach 1 per μm at 0.99 eV, which is 0.65 eV above its band gap of 0.34 eV; at 589 nm the absorption would be 77 per μm and the index 3.39; a film's efficiency would be 4.4%.", "The onsets share the error of HSE06's gap. In our tests on 27 semiconductors to which it gave under 1 eV, HSE06 missed the measured gap by 0.2 eV on average.", "The remaining notes are on the crystal's structure and ground state.", "In r²SCAN, a gap as narrow as this crystal's is often half the real one, or less."]}, "run_times": {"this_property": ["r²SCAN single point, 2 runs (7 atoms): 6 s (32 k-points) and 12 s (196 k-points) on 4 vCPUs (Intel Xeon).", "HSE06 single point with band energies, 2 runs (7 atoms, 64 k-points): 15 s (bands at 7 k-points) and 23 s (bands at 3 k-points) on 16 vCPUs (AMD EPYC).", "r²SCAN+SOC single point with band energies (7 atoms, 64 k-points, with a search for the band edges over many further k-points): 6 s on 16 vCPUs (AMD EPYC).", "r²SCAN+SOC single point with independent-particle optics (7 atoms, 196 k-points, 5,292-point k-mesh for the optics, 218 bands): 5.8 min on 16 vCPUs (AMD EPYC).", "r²SCAN single point with independent-particle optics (7 atoms, 196 k-points, 5,292-point k-mesh for the optics, 109 bands): 52 s on 16 vCPUs (AMD EPYC).", "r²SCAN single point with independent-particle optics (7 atoms, 108 k-points, 109 bands, k·p interpolation between the k-points): 68 s on 4 vCPUs (Intel Xeon).", "Together these used 2.1 vCPU-hours."]}}